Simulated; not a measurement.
{"formula": "YCuSnSeS2", "space_group": "Cmcm", "property": "elastic stiffness", "method": {"name": "r²SCAN, from the stresses under small strains with the atoms relaxed, at 0 K", "program": "dft", "known_error": "In our tests of r²SCAN on semiconductors and insulators without moments, the bulk modulus was typically 6% from the measured one (167 crystals), and the shear modulus 4%, mostly too high (57)."}, "notes": ["The values leave out spin–orbit coupling.", "The remaining notes are on the crystal's structure and ground state.", "r²SCAN puts Cu's and Ag's filled d levels too high, so such a compound's gap is typically 0.6 to 1.1 eV too narrow, and can close."], "caution": "Some of these results are doubtful; see the notes after them.", "values": {"bulk_modulus_GPa": null, "shear_modulus_GPa": null, "young_modulus_GPa": null, "poisson_ratio": null, "elastically_stable": null, "elastic_constants_GPa": null, "density_g_per_cm3": 5.11}, "structure": {"cell": {"a": 3.921, "b": 13.015, "c": 10.552}, "sites": [["Y", "4a", 0, 0, 0], ["Cu", "4c", 0, 0.469, 0.25], ["Sn", "4c", 0, 0.7706, 0.25], ["Se", "4c", 0, 0.0882, 0.25], ["S", "8f", 0, 0.3652, 0.0737]], "relaxed_in": "r²SCAN", "starting_structure": "a calculated one from the Open Quantum Materials Database"}, "ground_state": {"method": "r²SCAN", "program": "dft", "energy_above_hull_meV_per_atom": 81, "magnetic_order": "none"}, "notes_on_the_results": {"notes": ["A strain of about 1% moves atoms by up to 0.54 Å, and that cell ends about 15 meV per atom below the relaxed crystal. So the crystal is unstable, or only a small barrier keeps it from a lower structure, and there are no reliable elastic constants. Atoms of the site Sn move furthest, one of them roughly along a, under the strain ε₃ = +1%, ε₆ = −1.5% (x along a and y in the plane of a and b).", "A linear fit to the stresses all the same gives, in GPa, C₁₁ = 128, C₁₂ = 40.8, C₁₃ = 19.2, C₂₂ = 71.1, C₂₃ = 32.5, C₃₃ = 96.7, C₄₄ = −3.0, C₅₅ = 30.9, C₆₆ = −3.9 (atoms relaxed under strains of about 1%, x along a and y in the plane of a and b). By those the crystal would be mechanically unstable, but such a fit can't show that it is. These numbers may be far off, and don't count as results.", "That fit includes the lower structure's stress, so its numbers aren't this crystal's."]}, "run_times": {"this_property": ["r²SCAN relaxation in a fixed cell for the elastic constants, 6 runs (12 atoms, 80 k-points): from 13 s (4 steps) to 25 s (8 steps) on 16 vCPUs (AMD EPYC), summing to 1.9 min."]}}